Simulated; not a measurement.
{"formula": "PrVO3", "space_group": "P2_1/c", "property": "magnetic ordering temperature, exchange couplings and magnons", "method": {"name": "r²SCAN+U (U = 1 eV on V) fit to collinear orders' energies, with a classical Monte Carlo", "program": "Our DFT code and UppASD 6.0.2", "known_error": "On oxides and fluorides with a U it was mostly too low, and came within a quarter of the measured ordering temperature for 7 of 9 in our first test but only 1 of 11 in a second, where it gave 0.1 to 2 times the measured one, and it was far too high for a ferromagnetic iodide."}, "notes": ["These values belong to the calculated collinear order, which may well not be the real one, and another order would have others.", "The couplings are from the energies of collinear orders, with the relaxed crystal held. 39 runs were made, in cells of up to 80 atoms. The k-meshes have 12 to 27 points.", "The model leaves out anisotropy, which can hold a collinear order against a small gain.", "The Curie–Weiss temperature is much rougher than an ordering temperature, and can have the wrong sign where couplings compete.", "A coupling's neighbours are the number of such pairs that an atom of its first site has, on average.", "With the same couplings, quantum spins S would have mean-field and Curie–Weiss temperatures (S + 1)/S times as large as these classical ones.", "With a U the couplings and magnons may still be too strong. Classical spins order too low, which can hide that in the temperature.", "An element's sites are numbered as they come in the structure.", "The remaining notes are on the crystal's structure and ground state.", "Pr is calculated as trivalent, with its 4f electrons held in the core, so their moment and levels are left out. Its PAW file is pslibrary's, regenerated with an added f projector that was set by agreement with VASP.", "Pr's filled 4f level can really lie above the anions' bands, and narrow the gap greatly.", "In our tests on oxides, the gap in r²SCAN with a U missed measured ones by 0.5 eV on average, and was about as often too wide as too narrow.", "r²SCAN+U can choose the wrong magnetic order, or give one to a crystal that really has none.", "With a U, an order of the d orbitals can distort a crystal far more than it really does."], "caution": "Some of these results are doubtful; see the notes after them.", "values": {"neel_temperature_without_4f_moments_K": null, "mean_field_temperature_without_4f_moments_K": null, "curie_weiss_temperature_without_4f_moments_K": -53, "model_keeps_the_order": false, "magnon_bandwidth_meV": null, "mean_spins_with_what_they_induce_μB": {"V2": 2.0, "V1": 2.0}, "chief_couplings": [{"pair": "V2–V1", "distance_Å": 3.91, "neighbours": 2, "spins": "parallel", "J_meV": 4.26}, {"pair": "V2–V1", "distance_Å": 3.91, "neighbours": 2, "spins": "opposed", "J_meV": -3.73}, {"pair": "V2–V1", "distance_Å": 3.93, "neighbours": 2, "spins": "half opposed", "J_meV": -4.06}, {"pair": "V2–V1", "distance_Å": 6.72, "neighbours": 2, "spins": "half opposed", "J_meV": -0.19}, {"pair": "V2–V1", "distance_Å": 6.82, "neighbours": 2, "spins": "half opposed", "J_meV": -0.63}, {"pair": "V2–V1", "distance_Å": 6.82, "neighbours": 2, "spins": "half opposed", "J_meV": 0.46}, {"pair": "V2–V2", "distance_Å": 5.49, "neighbours": 2, "spins": "opposed", "J_meV": -1.08}, {"pair": "V2–V2", "distance_Å": 5.52, "neighbours": 4, "spins": "half opposed", "J_meV": -0.24}, {"pair": "V2–V2", "distance_Å": 5.57, "neighbours": 2, "spins": "opposed", "J_meV": -2.62}, {"pair": "V2–V2", "distance_Å": 7.82, "neighbours": 2, "spins": "parallel", "J_meV": 0.95}, {"pair": "V1–V1", "distance_Å": 5.52, "neighbours": 4, "spins": "half opposed", "J_meV": -1.22}, {"pair": "V1–V1", "distance_Å": 5.57, "neighbours": 4, "spins": "half opposed", "J_meV": -0.8}, {"pair": "V1–V1", "distance_Å": 5.57, "neighbours": 2, "spins": "opposed", "J_meV": 0.49}, {"pair": "V1–V1", "distance_Å": 7.87, "neighbours": 2, "spins": "opposed", "J_meV": 0.88}]}, "structure": {"cell": {"a": 5.49, "b": 5.575, "c": 9.539, "beta": 124.44}, "sites": [["Pr", "4e", 0.238, 0.0445, 0.7487], ["V", "2a", 0, 0, 0], ["V", "2d", 0.5, 0, 0.5], ["O", "4e", 0.1603, 0.2155, 0.455], ["O", "4e", 0.2483, 0.7122, 0.4587], ["O", "4e", 0.336, 0.0194, 0.2543]], "relaxed_in": "r²SCAN+U (U = 1 eV on V)", "starting_structure": "a calculated one from the Materials Project"}, "measured": ["The measured magnetic order of its V atoms is antiferromagnetic, in a C-type pattern, with canted moments, on a bulk sample, at low temperature (quoted by Kumar et al., arXiv:1903.04791, 2019).", "The measured Néel temperature of its V atoms is about 130 K, on a bulk sample (quoted by Kumar et al., arXiv:1903.04791, 2019).", "A real order can be non-collinear, or repeat over a longer distance than any of the few arrangements that are calculated."], "ground_state": {"method": "r²SCAN+U", "program": "our DFT code", "energy_above_hull_meV_per_atom": 0, "magnetic_order_without_4f_moments": "antiferromagnetic"}, "notes_on_the_results": {"notes": ["They are fitted to E = −Σ J e·e over pairs of unit vectors, so a positive J favours parallel spins. There are 21 couplings, out to 7.9 Å, which take in those of longer bonds. Of the couplings, 7 are too small to tell from none, and taken as none. The fit misses the energies by 0.23 meV per spin, where those energies span 17 meV per spin. So large a misfit could hide weak couplings that matter, so the results are rough. The 4f spins of Pr are left out, since those electrons are held in the core. So these results are for the other spins alone. In the real crystal the 4f spins couple to those, which can change the order, its temperature and its magnons, most where the other spins' own couplings are weak.", "All of one atom's couplings add up to: V2 +25.3, V1 +13.3 meV. In such a sum each counts as positive where it favours this order. In the model, parallel spins lie 16 meV per spin above this order, with the structure held.", "Cooled in UppASD, the model ends in a spiral or canted state, 1.7 meV per spin below this order. That gain is 14.9% of the cooled state's energy. In that state the V2–V1 pairs at 3.93 Å that are parallel in this order have a mean cosine of −0.42, and the V2–V1 pairs at 3.93 Å that are opposed in this order have a mean cosine of −0.42.", "In a classical Monte Carlo (UppASD) the cooled state orders at 54 K, against 90 K in mean field. Since that state isn't the collinear order that was calculated, neither of its temperatures is given as a value.", "The remaining notes are on the crystal's structure and ground state.", "The crystal's relaxation began in space group Pnma with 20 atoms in the primitive cell, and didn't keep that symmetry."]}, "run_times": {"this_property": ["Our DFT code, r²SCAN+U single point, 39 runs (spin-polarised): from 44 s (40 atoms, 3×3×3 k-mesh) to 4.4 min (80 atoms, 12 k-points) on 16 vCPUs, summing to 78 min.", "UppASD, classical Heisenberg Monte Carlo temperature scan with the model's ground state (8 spins and 92 couplings per cell, supercells of some thousands of spins): 26 s on 16 vCPUs (AMD EPYC).", "Together these used 21 vCPU-hours."]}}